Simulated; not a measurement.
{"formula": "Mn2TiS4", "space_group": "Cm", "property": "relaxed structure and formation energy", "method": {"name": "r²SCAN", "program": "dft", "known_error": "On magnetic metals in our tests, it missed measured formation enthalpies by 0.08 eV per atom and volumes by 2% on average. Its competing phases and elements may have used any of our builds. Put on one zero, their energies agreed within 0.13 meV per atom in nine of ten, but about one magnetic run in fifty ended in another state."}, "notes": ["A learned potential took the relaxation's first steps, and DFT finished it. No distortion of lower symmetry was looked for, except any that an order of spins or orbitals brings, so the crystal may be unstable against one.", "The hull is built from a list of measured and predicted phases of these elements, in the same method. Most of those were relaxed by a learned potential and then loosely by DFT, which in a few left the potential's cell as it was.", "In our tests the cohesive energies of 22 transition metals missed by 0.4 eV per atom on average, and a compound carries its elements' errors in proportion.", "A label such as Mn1 counts that element's sites, in the structure's order.", "The formation energy is relative to antiferromagnetic δ-Mn (lower in r²SCAN than its usual form), ω-Ti (lower in r²SCAN than its usual form) and orthorhombic S₈.", "r²SCAN can give a metal moments that are too large, or that the real one lacks, and can choose the wrong order."], "caution": "Some of these results are doubtful; see the notes after them.", "values": {"formation_energy_eV_per_atom": -1.237, "energy_above_hull_meV_per_atom": 45, "cohesive_energy_eV_per_atom": 4.52, "band_gap_eV": 0.0, "states_at_fermi_level_per_eV_per_atom": 0.12, "unenhanced_sommerfeld_coefficient_mJ_per_K2_per_mol_of_atoms": 0.27, "density_g_per_cm3": 3.71, "volume_Å3_per_atom": 18.27, "magnetic_order": "ferrimagnetic", "kind_of_order_is_decided_in_this_method": true, "net_moment_μB_per_formula_unit": 0.0, "dimensions_of_bonding": 3, "is_polar": true, "nearest_neighbours_Å": {"Ti–S": 2.37, "Mn–S": 2.44}, "neighbours": {"Mn1": "6 S at 2.44 to 2.65 Å and 1 Mn at 3.04 Å [MnS₆ octahedron, angles 84 to 100°]", "Mn2": "6 S at 2.45 to 2.60 Å, 1 Mn at 3.04 Å and 1 Ti at 3.13 Å [MnS₆ octahedron, angles 84 to 96°]", "Ti": "6 S at 2.37 to 2.54 Å and 1 Mn at 3.13 Å [TiS₆ octahedron, angles 84 to 96°]", "S1": "2 Ti at 2.40 Å and 2 Mn at 2.59 and 2.65 Å", "S2": "1 Ti at 2.37 Å and 3 Mn (2 at 2.44 and 1 at 2.45 Å)", "S3": "4 Mn (2 at 2.49 and 2 at 2.57 Å) and 1 Ti at 2.52 Å", "S4": "3 Mn (1 at 2.50 and 2 at 2.60 Å) and 2 Ti at 2.54 Å"}, "shortest_distances_of_other_pairs_Å": {"Ti–Ti": 3.52}, "lowest_mixture_of_other_formulas": [{"formula": "MnS", "space_group": "F-43m", "share_of_atoms": 0.571, "formation_energy_eV_per_atom": -1.12, "structure_is_from": "the Materials Project"}, {"formula": "TiS2", "space_group": "P-3m1", "share_of_atoms": 0.429, "formation_energy_eV_per_atom": -1.498, "structure_is_from": "the Materials Project"}], "energy_above_that_mixture_meV_per_atom": 45}, "structure": {"cell": {"a": 13.14, "b": 3.52, "c": 6.229, "beta": 117.42}, "sites": [["Mn", "2a", 0, 0, 0], ["Mn", "2a", 0.2598, 0, 0.2814], ["Ti", "2a", 0.5277, 0, 0.5589], ["S", "2a", 0.1451, 0, 0.8146], ["S", "2a", 0.3934, 0, 0.7144], ["S", "2a", 0.6304, 0, 0.3027], ["S", "2a", 0.901, 0, 0.2606]], "relaxed_in": "r²SCAN", "before_relaxation": {"source": "a calculated one, made by putting other elements into a structure from the Materials Project or the Crystallography Open Database and relaxing it with the learned potential PET-OMat", "space_group": "Cm", "cell": {"a": 12.504, "b": 3.352, "c": 5.9, "beta": 116.92}, "sites": [["Mn", "2a", 0, 0, 0], ["Mn", "2a", 0.2583, 0, 0.3029], ["Ti", "2a", 0.513, 0, 0.5995], ["S", "2a", 0.1448, 0, 0.8576], ["S", "2a", 0.3711, 0, 0.7564], ["S", "2a", 0.6198, 0, 0.3143], ["S", "2a", 0.8926, 0, 0.2649]]}}, "notes_on_the_results": {"notes": ["The states at the Fermi level are averaged over about 0.1 eV. Its bands overlap so little that this average may be what gives it most of them, so they and the Sommerfeld coefficient are only rough.", "The crystal's relaxation moved far from the starting structure.", "Through its 6 S, Mn1 shares a face with 1 Mn, edges with 2 Mn and 4 Ti, and corners with 6 Mn (Mn–S–Mn 129 to 133°). Through its 6 S, Mn2 shares faces with 1 Mn and 1 Ti, edges with 2 Mn, and corners with 6 Mn (Mn–S–Mn 129 to 133°) and 6 Ti. Through its 6 S, Ti shares a face with 1 Mn, edges with 4 Mn and 2 Ti, and corners with 6 Mn.", "The MnS in the mixture lies 45 meV per atom below its usual form, which is in space group Fm-3m (COD 9008675).", "Another structure of this formula, one built by analogy with a form of Cr₂TiS₄, in space group C2/m, lies 19 meV per atom above the crystal.", "Its opposed Mn moments are equal, as in an antiferromagnet, and it counts as ferrimagnetic only because no symmetry relates their sites.", "It has no gap, as the valence and conduction bands overlap, by at least 0.05 eV.", "Its bands, in r²SCAN, touch or overlap only slightly, and that functional can close a real gap."]}, "run_times": {"relaxation_and_ground_state": ["The learned potential PET-OMat, first guess at the structure, which DFT may not use (7 atoms): 13 s on 4 vCPUs (AMD EPYC).", "r²SCAN single point, 5 runs (7 atoms, spin-polarised): from 19 s (240 k-points, light settings) to 28 s (288 k-points, light settings) on 4 vCPUs (AMD EPYC), summing to 1.9 min.", "r²SCAN single point, 25 runs (spin-polarised): from 8 s (14 atoms, 144 k-points, light settings) to 35 s (28 atoms, 60 k-points, light settings) on 16 vCPUs, summing to 6.9 min.", "r²SCAN relaxation, 4 runs (spin-polarised): from 18 s (7 atoms, 288 k-points, 2 steps) to 67 s (7 atoms, 384 k-points, 11 steps) on 16 vCPUs (AMD EPYC), summing to 2.4 min.", "r²SCAN single point (7 atoms, 240 k-points, spin-polarised, light settings): 63 s on 4 vCPUs (AMD EPYC).", "r²SCAN single point with band energies, 4 runs (7 atoms, 768 k-points, spin-polarised): from 18 s (bands at 25 k-points) to 31 s (bands at 483 k-points) on 16 vCPUs (AMD EPYC), summing to 1.7 min.", "Together these used 3.1 vCPU-hours."]}}